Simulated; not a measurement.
{"formula": "Sr2PtP3", "space_group": "Fmmm", "property": "optical response and colour of a metal", "method": {"name": "r²SCAN", "program": "dft", "known_error": "In our tests on 21 metals, its reflectance near 633 nm missed the measured one by 4 percentage points in the median, but by 19 to 28 in copper, TiN and AuAl₂, and in an earlier test by 38 in VN."}, "notes": ["The spectrum is that of independent particles, without local fields or spin–orbit coupling. The free electrons' damping isn't calculated, but taken as 0.1 eV. The transitions between bands are smeared by 0.1 eV, and their lifetimes, which would smooth peaks and dips, are left out.", "A reflectance is a flat surface's at normal incidence, and the colour is that of its mirror reflection in daylight. They and ε are means over polarisations. The film is free-standing and has that mean ε, and the sunlight is AM1.5G. The sphere is far smaller than the wavelength, and a value for a range is a mean over photon energy.", "The lowest plasmon is taken as the first energy at which ε₁ rises through zero with an ε₂ under 2, or under 5 if that zero is sharp. The strongest peak of energy loss can lie far higher. Over 8 eV ε₁ often grazes zero, so the plasmon can be many eV wide, and another zero could have counted. Its energy hasn't been tested against measurement."], "values": {"unscreened_plasma_energy_of_free_electrons_eV": 3.2, "least_unscreened_plasma_energy_over_polarisations_eV": 1.6, "polarisation_of_plasmon_and_onset": "along b", "lowest_plasmon_eV": 13.66, "interband_onset_eV": null, "reflectance_percent": {"450 nm": 38, "550 nm": 42, "633 nm": 39, "650 nm": 38}, "permittivity_at_633_nm": {"ε1": 8.2, "ε2": 13}, "interband_ε2": {"0.5 eV": 9.2, "0.75 eV": 23, "1 eV": 9.7, "1.25 eV": 9.0, "1.5 eV": 10, "2 eV": 14, "3 eV": 11, "5 eV": 6.3}, "colour_CIELAB": {"L*": 70, "a*": -3, "b*": 3, "C*": 4}, "sunlight_absorbed_by_an_opaque_piece_percent": 59, "daylight_through_a_10_nm_film_percent": 32, "width_of_hyperbolic_range_eV": 0.12, "absorption_of_a_small_sphere_in_water_um2_per_um3": {"400 to 700 nm": 13, "700 to 1350 nm": 6.5}, "mean_interband_ε2_from_800_to_2500_nm": 13}, "structure": {"cell": {"a": 8.785, "b": 8.943, "c": 13.67}, "sites": [["Sr", "8f", 0.25, 0.25, 0.25], ["Sr", "8g", 0.2356, 0, 0], ["Pt", "8i", 0, 0, 0.3261], ["P", "8i", 0, 0, 0.1581], ["P", "16m", 0, 0.2204, 0.42]], "relaxed_in": "r²SCAN", "starting_structure": "a calculated one from the Alexandria database"}, "ground_state": {"method": "r²SCAN", "program": "dft", "energy_above_hull_meV_per_atom": 114, "magnetic_order": "none"}, "notes_on_the_results": {"notes": ["The free electrons' plasma energy is 3.20 eV (1.6 along a, 4.7 along b and 2.5 along c). The plasmon is given for light polarised along b, where the crystal conducts best. That polarisation's ε₁ first rises through zero at 1.14 eV, but with an ε₂ of 12 that is too damped to count as a plasmon. The lowest zero that is sharp, or has little loss, is the plasmon at 13.66 eV.", "Up to 8 eV, the mean ε₂ of the transitions between bands has local peaks of 24 at 0.7 eV and 15 at 2.1 eV. For light polarised along b, the ε₂ of the transitions between bands is already over 1 at 0.3 eV, the lowest energy that is looked at, so no onset is given. A clear window, in which it stays under 1 just above the plasmon, is looked for only where the plasmon lies under 5 eV.", "At 633 nm, by axis, ε is 6.8 + 4.1i along a, 11 + 21i along b and 6.5 + 14i along c. Depending on the polarisation, it reflects 24% along a, 50% along b and 43% along c, a contrast of 25 points by the unrounded values.", "Between 0.5 and 5 eV, a small sphere of it in water absorbs with its most prominent peak at 1.08 eV, where its cross-section for each volume is 7.4 μm² per μm³ and ε is −0.45 + 12i for the polarisation that absorbs most. By 5 eV that cross-section has risen further, to 61. The sphere's plasmon needs ε₁ near −3.5 and a small ε₂.", "From 0.47 eV to 0.59 eV the crystal is hyperbolic: ε₁ is negative for one polarisation and positive for another, and in both larger in size than ε₂. The loss matters least at 0.52 eV, where ε is 0.61 + 7.0i along a, −64 + 23i along b and 28 + 20i along c. Its lower end is set by the positive ε₁, and just beyond it ε is 15 + 16i along c. Its upper end is set by the positive ε₁, and just beyond it ε is 36 + 38i along c."]}, "run_times": {"this_property": ["r²SCAN single point with independent-particle optics (12 atoms, 245 k-points, 160 bands, k·p interpolation between the k-points): 3.5 min on 4 vCPUs (Intel Xeon)."]}}